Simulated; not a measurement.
{"formula": "Ba3Fe3NbSi2O14", "space_group": "P321", "property": "band gap and magnetic moments under pressure", "method": {"name": "r²SCAN+U (U = 2.5 eV on Fe), from cells of slightly less and more volume with the shape and atoms relaxed, at 0 K", "program": "dft", "known_error": "In our tests of r²SCAN on nine mostly stiff crystals without moments, the gap's dE/d ln V was on average 1.0 eV from the measured one and its dE/dP 7 meV per GPa, though a soft crystal's error per GPa can be many times that, and those tests say nothing of a magnet's slopes."}, "notes": ["The remaining notes are on the crystal's structure and ground state.", "In our tests on oxides, the gap in r²SCAN with a U missed measured ones by 0.5 eV on average, and was about as often too wide as too narrow.", "r²SCAN+U can choose the wrong magnetic order, or give one to a crystal that really has none."], "caution": "Some of these results are doubtful; see the notes after them.", "structure": {"cell": {"a": 8.577, "c": 5.249}, "sites": [["Ba", "3e", 0.4317, 0, 0], ["Fe", "3f", 0.7478, 0, 0.5], ["Nb", "1a", 0, 0, 0], ["Si", "2d", "1/3", "2/3", 0.5234], ["O", "2d", "1/3", "2/3", 0.2191], ["O", "6g", 0.1006, 0.2158, 0.224], ["O", "6g", 0.1769, 0.7016, 0.6476]], "relaxed_in": "r²SCAN+U (U = 2.5 eV on Fe)", "starting_structure": "a calculated one from the Materials Project"}, "values": {"gap_slope_with_pressure_meV_per_GPa": -3.4, "gap_slope_with_log_volume_eV": 0.3, "least_direct_gap_slope_with_log_volume_eV": 0.2, "log_moment_slope_with_log_volume": 0.07, "hydrostatic_bulk_modulus_GPa": 90.4}, "ground_state": {"method": "r²SCAN+U", "program": "dft", "energy_above_hull_meV_per_atom": 3, "band_gap_eV": 2.92, "magnetic_order": "ferrimagnetic", "kind_of_order_is_decided_in_this_method": false}, "notes_on_the_results": {"notes": ["With 2% less and more volume (steps of 0.02 in ln V), and the shape and atoms relaxed, in the same magnetic order, the pressure changes by +1.88 and −1.74 GPa, which is a bulk modulus of 90.4 GPa. Each 1% of volume changes a by 0.39% and c by 0.22%.", "The r²SCAN+U gap changes by −10 meV when squeezed and by +3 meV when stretched, so dE/d ln V is 0.30 eV and dE/dP is −3.4 meV per GPa. The two sides differ, so that slope is rough.", "The least direct gap changes by −8 meV when squeezed and by 0 meV when stretched, so its dE/d ln V is 0.20 eV and its dE/dP is −2.2 meV per GPa. The two sides differ, so that slope is rough.", "The integral of the spin density's size, which is 0.64 μB per atom, changes by −0.14% when squeezed and by +0.13% when stretched, so d ln m/d ln V is 0.07. The net moment doesn't change.", "A slope of under 1 eV in the volume is within the method's error, so even its sign is unsure.", "The remaining notes are on the crystal's structure and ground state.", "The magnetic order is undecided, since most of the net moment is that of Fe spins, alone or in chains or layers, on which the other spins' couplings largely cancel, and no order was obtained that differs only in that these alternate.", "A non-collinear magnetic order, of which none was calculated, is likely to be lower."]}, "run_times": {"this_property": ["r²SCAN+U relaxation in a fixed cell, 7 runs (23 atoms, 144 k-points, spin-polarised): from 78 s (3 steps) to 2.2 min (7 steps) on 16 vCPUs (AMD EPYC), summing to 12 min.", "r²SCAN+U single point with band energies, 3 runs (23 atoms, 144 k-points, spin-polarised): from 45 s (bands at 40 k-points) to 64 s (bands at 41 k-points) on 16 vCPUs (AMD EPYC), summing to 2.6 min.", "Together these used 4.0 vCPU-hours."]}}